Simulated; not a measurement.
{"formula": "LaYNi2P2", "space_group": "P-3m1", "property": "plasma frequency and Fermi velocity", "method": {"name": "r²SCAN", "program": "The DFT code and BoltzTraP2 26.3.1", "known_error": "In our tests on 28 metals, its plasma frequencies missed the measured ones by 13% in the median and were mostly too high, most of all in the magnets Fe and FeSn, at 1.7 and 2.6 times the measured."}, "notes": ["BoltzTraP2 interpolated the bands from 237 irreducible k-points. The sums over the Fermi surface are at 300 K, without spin–orbit coupling. The plasma frequency is Drude's, unscreened. All electrons are taken to have one mean free path λ, which isn't calculated. Correlations that make electrons heavier are left out."], "structure": {"cell": {"a": 3.933, "c": 8.027}, "sites": [["La", "1a", 0, 0, 0], ["Y", "1b", 0, 0, 0.5], ["Ni", "2d", "1/3", "2/3", 0.2581], ["P", "2d", "1/3", "2/3", 0.7337]], "relaxed_in": "r²SCAN", "starting_structure": "a calculated one from the Alexandria database"}, "values": {"plasma_frequency_eV": 3.29, "rms_fermi_velocity_1e5_m_per_s": 4.07, "resistivity_times_mean_free_path_1e-16_ohm_m2": 19.2, "lowest_plasma_frequency_eV": 1.85, "highest_plasma_frequency_eV": 3.81, "resistivity_times_mean_free_path_along_best_axis_1e-16_ohm_m2": 14.7, "resistivity_times_mean_free_path_along_worst_axis_1e-16_ohm_m2": 50.1}, "ground_state": {"method": "r²SCAN", "program": "dft", "energy_above_hull_meV_per_atom": 3, "magnetic_order": "none"}, "notes_on_the_results": {"notes": ["The plasma frequency is 3.81 eV in the ab plane and 1.85 along c, with a root mean square of 3.29. On their own k-mesh, these sums have 0.45 states per eV and atom at the Fermi level.", "The resistivity times λ is 14.7 × 10⁻¹⁶ Ω m² in the ab plane and 50.1 along c, with a harmonic mean of 19.2."]}, "run_times": {"this_property": ["r²SCAN single point with band energies, 2 runs (6 atoms, 500 k-points): 13 s (bands at 100 k-points) and 16 s (bands at 237 k-points) on 4 vCPUs (AMD EPYC).", "r²SCAN single point with band energies (6 atoms, 500 k-points, bands at 320 k-points): 10 s on 16 vCPUs (AMD EPYC).", "BoltzTraP2, band interpolation and Boltzmann transport, 2 runs (6 atoms, 6 bands): 3 s (100 irreducible k-points) and 4 s (237 irreducible k-points) on 4 vCPUs (AMD EPYC).", "Together these used 5.1 vCPU-minutes."]}}